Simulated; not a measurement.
{"formula": "Ca2ScAlS5", "space_group": "Cmc2_1", "property": "effective masses", "method": {"name": "r²SCAN without spin–orbit coupling or phonons, as the bare bands' conductivity masses, averaged over each edge's carriers at 300 K", "program": "The DFT code and BoltzTraP2 26.3.1", "known_error": "In our tests against HSE06 with spin–orbit coupling, r²SCAN's mean masses were 8% off for the electrons of 12 semiconductors and 13% off for the holes of nine, which were mostly too light."}, "notes": ["A carrier's mass is the harmonic mean over directions.", "The distance to the next band is the least at one k-point, among the states within 0.1 eV of the edge.", "Coordinates of k are in the reciprocal axes of the conventional cell.", "The remaining notes are on the crystal's structure and ground state.", "The gap in r²SCAN is typically 20 to 30% too narrow, by our tests."], "structure": {"cell": {"a": 3.767, "b": 16.714, "c": 12.063}, "sites": [["Ca", "4a", 0, 0.1108, 0], ["Ca", "4a", 0, 0.131, 0.3512], ["Sc", "4a", 0, 0.2111, 0.6424], ["Al", "4a", 0, 0.4412, 0.2402], ["S", "4a", 0, 0.0476, 0.6347], ["S", "4a", 0, 0.2879, 0.9995], ["S", "4a", 0, 0.311, 0.2926], ["S", "4a", 0, 0.3583, 0.6694], ["S", "4a", 0, 0.4973, 0.9006]], "relaxed_in": "r²SCAN", "starting_structure": "a calculated one from the Alexandria database"}, "values": {"electron_mass_mₑ": 0.65, "electron_masses_by_direction_mₑ": {"along a": 0.36, "along c": 0.74, "along b": 2.3}, "electron_density_of_states_mass_mₑ": 0.79, "effective_density_of_conduction_states_at_300_K_per_cm3": 1.8e+19, "conduction_bottom_at": "zone-boundary point k = (0, 1, 0)", "distance_to_the_next_conduction_band_eV": 0.38, "hole_mass_mₑ": 1.7, "hole_masses_by_direction_mₑ": {"along a": 1.5, "along b": 1.6, "along c": 2.0}, "hole_density_of_states_mass_mₑ": 2.0, "effective_density_of_valence_states_at_300_K_per_cm3": 7.2e+19, "valence_top_at": "Γ", "distance_to_the_next_valence_band_eV": 0.0}, "ground_state": {"method": "r²SCAN", "program": "dft", "energy_above_hull_meV_per_atom": 28, "magnetic_order": "none"}, "run_times": {"this_property": ["r²SCAN single point with band energies, 6 runs (18 atoms, 24 k-points): from 15 s (bands at 34 k-points) to 41 s (bands at 320 k-points) on 16 vCPUs (AMD EPYC), summing to 3.0 min.", "BoltzTraP2, band interpolation and Boltzmann transport (18 atoms, 8 bands, 449 irreducible k-points): 13 s on 4 vCPUs (AMD EPYC).", "Together these used 49 vCPU-minutes."]}}